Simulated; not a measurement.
{"formula": "Y8Ge3CTe4", "space_group": "R-3m", "property": "band gap", "method": {"name": "HSE06, without phonons or spin–orbit coupling, but for the values that name the coupling", "program": "dft", "known_error": "In our tests HSE06 closed several narrow gaps, of up to 0.3 eV, and an optical one of 0.75 eV. A zero can also be false where the real crystal has a lower symmetry."}, "notes": ["The calculation keeps the crystal's symmetry, so it could miss a gap that needs orbitals or charges to order, or atoms to pair."], "caution": "The crystal's structure or ground state is in some doubt; see the notes after the results.", "structure": {"cell": {"a": 8.273, "c": 21.134}, "sites": [["Y", "6c", 0, 0, 0.2407], ["Y", "18h", 0.1559, 0.8441, 0.5687], ["Ge", "9d", 0.5, 0, 0.5], ["C", "3b", 0, 0, 0.5], ["Te", "3a", 0, 0, 0], ["Te", "9e", 0.5, 0, 0]], "relaxed_in": "r²SCAN+rVV10", "starting_structure": "a calculated one from the Alexandria database"}, "values": {"band_gap_eV": 0.0, "band_gap_with_spin_orbit_eV": 0.0}, "ground_state": {"method": "r²SCAN+rVV10", "program": "dft", "energy_above_hull_meV_per_atom": 42, "band_gap_eV": 0.0, "band_gap_with_spin_orbit_eV": 0.0, "magnetic_order": "none"}, "notes_on_the_results": {"notes": ["The valence and conduction bands overlap, by at least 0.12 eV.", "When HSE06 is made self-consistent with spin–orbit coupling, any gap is still under 0.05 eV.", "The remaining notes are on the crystal's structure and ground state.", "The ground state's bands, in r²SCAN+rVV10, touch or overlap only slightly, and that functional can close a real gap."]}, "run_times": {"this_property": ["HSE06 single point with band energies (16 atoms, 50 k-points, bands at 11 k-points): 82 s on 16 vCPUs (AMD EPYC).", "HSE06+SOC single point with band energies (16 atoms, 50 k-points, bands at 1 k-point): 6.4 min on 16 vCPUs (AMD EPYC).", "Together these used 2.1 vCPU-hours."]}}